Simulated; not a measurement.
{"formula": "C16H10ClN3O2Zn", "space_group": "P2_1/m", "property": "band gap", "method": {"name": "HSE06, without phonons or spin–orbit coupling, but for the values that name the coupling", "program": "dft", "known_error": "In our tests on 150 semiconductors to which it gave 1 to 4 eV, HSE06 missed the measured gap by 0.3 eV on average, and was up to about 1 eV too narrow in ionic ones."}, "notes": ["HSE06's band edges were sought on its k-mesh, at points where the ground state's bands lie at or near their edges, and where its own levels pointed to a narrower gap. So a place that symmetry doesn't fix is usually taken from those bands, and is only rough.", "Coordinates of k are in the reciprocal axes of the conventional cell."], "structure": {"cell": {"a": 6.27, "b": 13.008, "c": 8.235, "beta": 102.86}, "sites": [["Zn", "2e", 0.2099, 0.25, 0.2537], ["C", "2e", 0.4534, 0.25, 0.0459], ["C", "2e", 0.6283, 0.25, 0.9487], ["C", "4f", 0.0173, 0.567, 0.2294], ["C", "4f", 0.1099, 0.029, 0.2172], ["C", "4f", 0.1167, 0.6612, 0.1786], ["C", "4f", 0.1491, 0.6106, 0.6701], ["C", "4f", 0.1708, 0.0717, 0.7062], ["C", "4f", 0.2535, 0.5183, 0.6557], ["C", "4f", 0.2865, 0.6579, 0.0939], ["O", "4f", 0.384, 0.1657, 0.0888], ["N", "2e", 0.9656, 0.25, 0.7812], ["N", "4f", 0.029, 0.1167, 0.2655], ["H", "4f", 0.2118, 0.6806, 0.6279], ["H", "4f", 0.2469, 0.1451, 0.6937], ["H", "4f", 0.2543, 0.0383, 0.1678], ["H", "4f", 0.3513, 0.5865, 0.0576], ["H", "4f", 0.398, 0.5186, 0.6041], ["Cl", "2e", 0.4614, 0.25, 0.4959]], "relaxed_in": "r²SCAN+rVV10", "starting_structure": "a measured one from the Crystallography Open Database"}, "values": {"band_gap_eV": 3.37, "gap_type": "indirect", "valence_top_at": "zone-boundary point k = (0.5, 0, −0.5)", "conduction_bottom_at": "zone-boundary point k = (0.5, 0, 0)", "least_direct_gap_eV": 3.51, "least_direct_gap_at": "near k = (0.5, 0, −0.3)", "band_gap_with_spin_orbit_eV": 3.37}, "ground_state": {"method": "r²SCAN+rVV10", "program": "dft", "energy_above_hull_meV_per_atom": 216, "band_gap_eV": 2.69, "magnetic_order": "none"}, "notes_on_the_results": {"notes": ["Spin–orbit coupling doesn't change the gap in r²SCAN on this structure, and so is taken not to change HSE06's.", "The remaining notes are on the crystal's structure and ground state.", "Its volume ends 5% smaller than in the measured structure from which it began. The calculation leaves out thermal and zero-point expansion."]}, "run_times": {"this_property": ["HSE06 single point with band energies (66 atoms, 20 k-points, bands at 7 k-points): 39 s on 32 vCPUs (AMD EPYC).", "r²SCAN single point, 2 runs (66 atoms): 10 s (20 k-points) and 19 s (60 k-points) on 16 vCPUs (AMD EPYC).", "r²SCAN single point with band energies, 3 runs (66 atoms, 20 k-points): from 15 s (bands at 20 k-points) to 29 s (bands at 70 k-points) on 16 vCPUs (AMD EPYC), summing to 68 s.", "r²SCAN+SOC single point with band energies (66 atoms, 20 k-points, with a search for the band edges over many further k-points): 37 s on 16 vCPUs (AMD EPYC).", "Together these used 57 vCPU-minutes.", "Of these, the runs added for a study of the band edges with spin–orbit coupling (methods run: r²SCAN, r²SCAN+SOC) used 36 vCPU-minutes.", "A calculation may also rest on runs that weren't added for it."]}}